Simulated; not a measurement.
{"formula": "CsBaTmCl6", "space_group": "P-31c", "property": "band gap", "method": {"name": "HSE06, without phonons or spin–orbit coupling", "program": "our DFT code"}, "notes": ["Real 4f levels can lie within the gap, and absorb light below it.", "The remaining notes are on the crystal's structure and ground state.", "Tm is calculated as trivalent, with its 4f electrons held in the core, so their moment and levels are left out. Its PAW file is pslibrary's, regenerated with an added f projector that was set by agreement with VASP.", "Tm's empty 4f level may really lie below the conduction band, and narrow the gap."], "values": {"band_gap_eV": 6.82, "gap_type": "direct", "valence_top_at": "Γ", "conduction_bottom_at": "Γ", "least_direct_gap_eV": 6.82}, "structure": {"cell": {"a": 7.642, "c": 13.131}, "sites": [["Cs", "2b", 0, 0, 0], ["Ba", "2c", "1/3", "2/3", 0.25], ["Tm", "2d", "2/3", "1/3", 0.25], ["Cl", "12i", 0.0448, 0.4014, 0.6356]], "relaxed_in": "r²SCAN+rVV10", "starting_structure": "a calculated one from the Alexandria database"}, "ground_state": {"method": "r²SCAN+rVV10", "program": "our DFT code", "energy_above_hull_meV_per_atom": 89, "band_gap_eV": 6.0, "magnetic_order_without_4f_moments": "none"}, "notes_on_the_results": {"notes": ["The valence bands are as high at M, to within 0.01 eV."], "on_the_method": {"known_error": "In our tests on 19 halides to which it gave over 6 eV, HSE06 was 2 eV narrower than the measured gap on average."}}, "run_times": {"this_property": ["Our DFT code, HSE06 single point with band energies (18 atoms, 12 k-points, bands at 2 k-points): 86 s on 16 vCPUs (AMD EPYC)."]}}